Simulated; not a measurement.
{"formula": "Sc5Ru6Sn", "space_group": "Cmmm", "property": "Bader charges", "method": {"name": "r²SCAN, with Bader's analysis of the density", "program": "our DFT code", "known_error": "In our tests on over 100 crystals, our DFT code's and VASP's mean charges of an element differed by 0.01 e in the median, and by about 0.3 e at most, in perchlorates, where our DFT code's match a calculation with all the electrons."}, "notes": ["Sites are numbered by element in the order of the structure's list, and are given only where an element's atoms differ by 0.05 e or more.", "A Bader charge is not an oxidation state: in a salt it's usually smaller, and in an alloy it also counts how the atoms share the space.", "Our own script averages the atoms' charges, and gives any maximum of the density on a bond between two like atoms of a non-metal or metalloid to those atoms.", "Electrons between the atoms, as in an electride, count as an atom's unless the density has a maximum there.", "The values leave out spin–orbit coupling."], "structure": {"cell": {"a": 4.517, "b": 13.522, "c": 6.394}, "sites": [["Sc", "2a", 0, 0, 0], ["Sc", "4i", 0, 0.3345, 0], ["Sc", "4j", 0, 0.3346, 0.5], ["Ru", "4l", 0, 0.5, 0.249], ["Ru", "8n", 0, 0.1663, 0.2495], ["Sn", "2d", 0, 0, 0.5]], "relaxed_in": "r²SCAN", "starting_structure": "a calculated one from the Alexandria database"}, "values": {"mean_charges_e": {"Sc": 1.5, "Ru": -1.3, "Sn": 0.29}, "charges_of_unlike_sites_e": {"Ru1": -1.23, "Ru2": -1.33}, "mean_basin_volumes_Å3": {"Sc": 9.9, "Ru": 21.5, "Sn": 17.0}}, "ground_state": {"method": "r²SCAN", "program": "our DFT code", "energy_above_hull_meV_per_atom": 8, "magnetic_order": "none"}, "run_times": {"this_property": ["Our DFT code, r²SCAN single point with Bader charges (12 atoms, 480 k-points): 16 s on 16 vCPUs (AMD EPYC)."]}}